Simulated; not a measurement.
{"formula": "PuNCl", "space_group": "R-3m", "property": "orbital make-up of the electronic states", "method": {"name": "r²SCAN+rVV10, with Löwdin's projections of the states", "program": "our DFT code", "known_error": "In our tests on 61 crystals, our DFT code and VASP agreed within 0.05 eV on a centre and 1 point on a share nine times in ten, but another choice of orbitals often changes a share by 10 to 60% of itself, and typically moves a centre by 0.1 eV, or by 0.3 for an early metal's d and 0.7 for a metal's p."}, "notes": ["Our DFT code projects the states on free atoms' orbitals, made orthogonal by Löwdin's method, and our own script averages over energy, so counts and shares are approximate.", "A shell's centre is the mean energy of the middle 80% of its filled states, over all its element's atoms, and its marks are the means around their 10% and 90% points. Its count includes its share of the bonds, so a formally empty shell has one too.", "What a shell has below the lowest energy that is counted, as in the 2s bands of N, O and F, is left out, so its count can be short.", "Energies are from the valence-band top, and states are counted down to −12 eV. A shell may have gaps between its marks, so its centre is a mean and needn't be a level. Weight in a distant band can pull a mark far out, and the centre too.", "In reality the 5f states of Pu are much changed by spin–orbit coupling and by correlation, which are left out, so their figures are only a rough guide.", "The shares of the highest filled and the lowest empty state are means over any states that are degenerate with them. Those within 0.3 eV can differ, since a flatter band nearby can outweigh that state.", "The rest of the states lies in shells that aren't named, such as most elements' outer s, or in no orbital, as between the atoms. Most metals' empty p shells aren't projected on, so their neighbours' counts and shares take in part of that weight.", "The d shell of Pu is wide enough to take in part of the neighbours' states, so its weight in the filled states can be too high.", "The remaining notes are on the crystal's structure and ground state.", "A partly filled 5f shell has several states in r²SCAN, and a calculation can end in one that is up to 0.1 eV per atom above the lowest, with another gap and another ranking of the magnetic orders.", "r²SCAN puts the filled 5f levels of plutonium too high and the empty ones too low, so the real gap may be much wider than r²SCAN's, as it was by 1.5 to 2 eV in our tests of three dioxides.", "r²SCAN+rVV10 can choose the wrong magnetic order, or give one to a crystal that really has none."], "caution": "The crystal's structure or ground state is in some doubt; see the notes after the results.", "structure": {"cell": {"a": 3.831, "c": 27.995}, "sites": [["Pu", "6c", 0, 0, 0.2168], ["N", "6c", 0, 0, 0.1367], ["Cl", "6c", 0, 0, 0.3852]], "relaxed_in": "r²SCAN+rVV10", "starting_structure": "a calculated one, made by putting other elements into a structure from the Materials Project or the Crystallography Open Database and relaxing it with the learned potential PET-OMat"}, "values": {"filled_shells": {"Pu 6d": {"electrons_per_atom": 1.6, "centre_eV": -3.39, "lower_mark_eV": -4.6, "upper_mark_eV": -1.5}, "Pu 5f": {"electrons_per_atom": 4.9, "centre_eV": -1.29, "lower_mark_eV": -2.9, "upper_mark_eV": -0.3}, "N 2p": {"electrons_per_atom": 3.7, "centre_eV": -2.62, "lower_mark_eV": -4.1, "upper_mark_eV": -1.0}, "Cl 3p": {"electrons_per_atom": 5.2, "centre_eV": -3.5, "lower_mark_eV": -4.5, "upper_mark_eV": -2.2}}, "shares_within_0.3_eV_of_the_valence_band_top_percent": {"Pu 5f": 69, "N 2p": 18, "Cl 3p": 6, "Pu 6d": 4, "the rest": 2}, "shares_within_0.3_eV_of_the_conduction_band_bottom_percent": {"Pu 5f": 92, "Pu 6d": 3, "N 2p": 2, "Cl 3p": 2, "the rest": 1}, "shares_of_the_highest_filled_state_percent": {"Pu 5f": 69, "N 2p": 22, "Cl 3p": 4, "Pu 6d": 3, "the rest": 2}, "shares_of_the_lowest_empty_state_percent": {"Pu 5f": 93, "Pu 6d": 4, "N 2p": 2, "the rest": 1}, "other_spins_edge_below_the_valence_band_top_eV": 0.71, "other_spins_edge_above_the_conduction_band_bottom_eV": 1.07, "top_and_bottom_have_opposite_spins": false}, "ground_state": {"method": "r²SCAN+rVV10", "program": "our DFT code", "energy_above_hull_meV_per_atom": null, "magnetic_order": "ferromagnetic", "kind_of_order_is_decided_in_this_method": false}, "notes_on_the_results": {"notes": ["The remaining notes are on the crystal's structure and ground state.", "The ground state's moments on plutonium are the spins alone, without the orbital moments that spin–orbit coupling brings. The real moments on plutonium, and their order, may be quite different, or they may vanish.", "The magnetic order is undecided, since the lowest states are too close to rank with confidence.", "An order of the f orbitals strains the crystal by up to 0.6% and shifts atoms by up to 0.04 Å, which is averaged out in the structure that is given.", "The f electrons can settle in several states here, and a plain start needn't reach the lowest. So after a first relaxation and search of the magnetic orders, our DFT code searched for it, on coarse settings and with no symmetry imposed. The r²SCAN+rVV10 structure and order were then found again, starting from that search's orbitals, which may have less symmetry than the structure that is given. A lower state may still exist, as in a larger cell. The crystal isn't compared with competing phases, since their orbitals weren't searched in that way. Even so, it lies at least about 8 meV per atom above another structure of this formula, one built by analogy with a form of UNCl. The ground state wasn't run with spin–orbit coupling, since such a run can't be started from chosen orbitals here."]}, "run_times": {"this_property": ["Our DFT code, r²SCAN+rVV10 single point with density of states (6 atoms, 324 k-points, 1,734-point k-mesh for the density of states, spin-polarised): 5.8 min on 16 vCPUs (Intel Xeon)."]}}